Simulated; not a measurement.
{"series": "Co(iPr-amd)* (iPr-amd is N,N'-diisopropylacetamidinate, C8H17N2), on the clean faces of conductors", "what_changes": "the face", "about": "These values are gathered from the members' own records, and the series may have further members that aren't given here. A pair of members is compared in the methods that have both. The methods disagree on it if two put it in opposite orders, each by more than any stated margin, and it's otherwise too close to tell if one is within that margin. Signs are counted likewise. A percentage is null where the mean size is within the margin. Agreement between methods doesn't show that they're right.", "quantities": [{"quantity": "the energy of Co(solid) + 8 CH4(g) + 2 NH3(g) → Co(iPr-amd)* + 10.5 H2(g), in eV", "methods_and_checks": ["Plane-wave PAW DFT. rev-vdW-DF2 made the structures and vibrations, from starts that learned potentials proposed, and r²SCAN+rVV10, optB88-vdW and RPBE are single points on those structures. optB88-vdW is close kin to rev-vdW-DF2, so their agreement shows little, and RPBE has no dispersion, so it binds large fragments too weakly. A star marks what is adsorbed. Each fragment is alone in its cell on a clean face, where a film that grows is crowded and rough. Energies are electronic, with no zero-point energy unless they say so. Against 9 binding energies of H, O and small molecules on Ru, Rh and Ir, derived from measurements, the mean absolute error was 0.33 eV (29% of the mean size) in rev-vdW-DF2, 0.49 (43%) in r²SCAN+rVV10, 0.33 (29%) in optB88-vdW and 0.29 (25%) in RPBE. In rev-vdW-DF2, all of them were too strong. RPBE's error is mostly that of NH₃ and two alkanes, which it binds too weakly or not at all. In rev-vdW-DF2, 7 differences between them of over 0.2 eV (0.61 on average) were 25% off, and 100% had the right sign. So rev-vdW-DF2 missed our pass mark (0.2 eV and 25%, with differences under 50% off and 85% right in sign). Trends between faces are barely tested. No measured case had a halogen, a precursor or a large ligand, or was on Mo or a compound. In all 26 whole reactions that were checked against tabulated enthalpies (of metal halides, carbonyls and RuO₄), all four methods put the way from the gaseous precursor to the film too far uphill, by a mean 1.6 to 1.9 eV a molecule (47% to 57% of the mean size). Their spread doesn't show this error, and how it's shared among the steps is unknown."], "members": [{"member": "Co(0001)", "rev-vdW-DF2": 6.31, "r²SCAN+rVV10": 6.85, "optB88-vdW": 6.04, "RPBE": 9.87}, {"member": "CoAl(110)", "note": "It has a moment, but r²SCAN+rVV10 would make the whole slab a magnet. So that method ran without spin, and its energy includes rev-vdW-DF2's change with spin, of -0.46 eV. It had the program's warning on its electronic state: unconfirmed state. The solid metal has r²SCAN+rVV10's own change with spin, which is larger than rev-vdW-DF2's. So no energy against it is given in that method where the surface takes rev-vdW-DF2's.", "rev-vdW-DF2": 6.08, "optB88-vdW": 5.86, "RPBE": 9.27}, {"member": "CoSi(100)", "note": "It has a moment, but r²SCAN+rVV10 would make the whole slab a magnet. So that method ran without spin, and its energy includes rev-vdW-DF2's change with spin, of -0.00 eV.", "rev-vdW-DF2": 5.41, "r²SCAN+rVV10": 6.34, "optB88-vdW": 5.22, "RPBE": 8.77}, {"member": "CoSi₂(110)", "rev-vdW-DF2": 4.28, "r²SCAN+rVV10": 5.11, "optB88-vdW": 4.21, "RPBE": 7.59}, {"member": "CoSi₂(111)", "rev-vdW-DF2": 4.68, "r²SCAN+rVV10": 5.67, "optB88-vdW": 4.48, "RPBE": 7.58}], "agreement": {"margin": 0.05, "all methods but RPBE": {"on_each_member's_sign": {"agree": 5, "disagree": 0}, "on_each_pair's_order": {"agree": 10, "disagree": 0}}, "all methods": {"on_each_member's_sign": {"agree": 5, "disagree": 0}, "on_each_pair's_order": {"agree": 9, "disagree": 0, "too_close_to_tell": 1}}, "optB88-vdW against rev-vdW-DF2": {"on_each_member's_sign": {"agree": 5, "disagree": 0}, "on_each_pair's_order": {"agree": 10, "disagree": 0}, "mean_difference": -0.19, "mean_absolute_difference_as_percent_of_the_mean_size": 3.6, "mean_absolute_difference_in_changes_between_members_as_percent_of_their_mean_size": 7.9}, "r²SCAN+rVV10 against rev-vdW-DF2": {"on_each_member's_sign": {"agree": 4, "disagree": 0}, "on_each_pair's_order": {"agree": 6, "disagree": 0}, "mean_difference": 0.823, "mean_absolute_difference_as_percent_of_the_mean_size": 15.9, "mean_absolute_difference_in_changes_between_members_as_percent_of_their_mean_size": 21.3}, "RPBE against rev-vdW-DF2": {"on_each_member's_sign": {"agree": 5, "disagree": 0}, "on_each_pair's_order": {"agree": 9, "disagree": 0, "too_close_to_tell": 1}, "mean_difference": 3.26, "mean_absolute_difference_as_percent_of_the_mean_size": 61.0, "mean_absolute_difference_in_changes_between_members_as_percent_of_their_mean_size": 27.3}}}]}